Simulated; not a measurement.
{"formula": "BiIrO4", "space_group": "P2_1/c", "property": "effective masses", "method": {"name": "HSE06 without spin–orbit coupling or phonons, as the bare bands' conductivity masses, averaged over each edge's carriers at 300 K", "program": "dft"}, "notes": ["Spin–orbit coupling on its heavy atoms can change the masses markedly.", "Coordinates of k are in the reciprocal axes of the conventional cell.", "The remaining notes are on the crystal's structure and ground state.", "Without a U, r²SCAN can turn an insulating oxide or halide with moments into a metal.", "The magnetic orders were compared without spin–orbit coupling, which is strong on Ir, and can change which is lowest.", "r²SCAN can give a metal moments that are too large, or that the real one lacks, and can choose the wrong order."], "caution": "Some of these results are doubtful; see the notes after them.", "values": {"electron_mass_mₑ": 1.0, "electron_mass_in_the_lightest_direction_mₑ": 0.83, "electron_mass_in_the_heaviest_direction_mₑ": 1.6, "electron_density_of_states_mass_mₑ": 1.5, "effective_density_of_conduction_states_at_300_K_per_cm3": 4.5e+19, "hole_mass_mₑ": 0.87, "hole_mass_in_the_lightest_direction_mₑ": 0.46, "hole_mass_in_the_heaviest_direction_mₑ": 1.9, "hole_density_of_states_mass_mₑ": 2.4, "effective_density_of_valence_states_at_300_K_per_cm3": 9.3e+19}, "structure": {"cell": {"a": 7.541, "b": 5.465, "c": 7.455, "beta": 99.46}, "sites": [["Bi", "4e", 0.1668, 0.2228, 0.3864], ["Ir", "4e", 0.3383, 0.7321, 0.2013], ["O", "4e", 0.1145, 0.5384, 0.1836], ["O", "4e", 0.1897, 0.0113, 0.1268], ["O", "4e", 0.3381, 0.633, 0.9483], ["O", "4e", 0.4367, 0.092, 0.7993]], "relaxed_in": "r²SCAN", "starting_structure": "a calculated one from the Alexandria database"}, "ground_state": {"method": "r²SCAN", "program": "dft", "energy_above_hull_meV_per_atom": 28, "magnetic_order": "antiferromagnetic", "kind_of_order_is_decided_in_this_method": false}, "notes_on_the_results": {"notes": ["Electrons at 300 K, from the DFT code's levels in HSE06, without spin–orbit coupling, which isn't set up here for magnets. The sums are on a k-mesh of 6,400 points, calculated only where there are carriers. HSE06's levels were found at 1,751 distinct points, and give a gap of 0.22 eV. Of the electrons, 86% lie in two valleys near k = (0.5, 0.42, −0.5) and 14% in two valleys near k = (0.23, 0, 0.23), 0.07 eV further from the gap.", "Over all their valleys, the conductivity mass is 0.83 mₑ along b, 0.89 at 3° from c and 1.60 at 3° from the normal to the bc plane, with a harmonic mean of 1.01. The density-of-states mass is 1.48 mₑ, and so the complexity factor is 1.8, which is that mass over the conductivity mass's harmonic mean in all three directions, both unrounded, to the power 3/2. Somewhere among the calculated states within 0.1 eV of the edge and the valleys within 0.2 eV, the band meets the next of its spin. At the centre of the edge's valley, the two are 0.17 eV apart.", "HSE06 can misplace one valley against another by 0.1 eV. The assured values, the least that such an error leaves, are 1.34 mₑ for the density-of-states mass and 1.7 for the complexity factor, with no valley beyond 0.2 eV moved towards the edge. Within such an error, in any valley, the conductivity mass is about 0.95 to 1.62 mₑ as the harmonic mean, 0.78 to 1.30 in the lightest direction and 1.60 to 2.38 in the heaviest.", "In these bands the largest site moment is 0.72 μB, against r²SCAN's 0.39 μB. The masses are averaged over any magnetic domains, with the moments held in their order, which a real crystal may have lost at 300 K.", "The least direct gap is only 0.43 eV. Light masses often go nearly as that gap, and then share HSE06's error in it. Their mean at 300 K can be well above the mass at the edge itself.", "These values aren't quite converged: between two k-meshes the masses differ by up to 6%, and the complexity factors by up to 4%.", "Holes at 300 K, from the DFT code's levels in HSE06, without spin–orbit coupling, which isn't set up here for magnets. The sums are on a k-mesh of 3,360 points, calculated only where there are carriers. HSE06's levels were found at 774 distinct points, and give a gap of 0.23 eV. The holes lie in four valleys near k = (0.07, 0.38, −0.26). Another maximum is 0.27 eV further from the gap, in one valley that takes in k = (0.52, 0, −0.37) and the points equivalent to it.", "Over all their valleys, the conductivity mass is 0.46 mₑ along b, 1.32 at 17° from c and 1.86 at 17° from the normal to the bc plane, with a harmonic mean of 0.87. The density-of-states mass is 2.39 mₑ, and so the complexity factor is 4.6, which is that mass over the conductivity mass's harmonic mean in all three directions, both unrounded, to the power 3/2. Among the calculated states within 0.1 eV of the edge, the next band of its spin lies at least 0.11 eV lower at the same wavevector. At the centre of the edge's valley, the two are 0.48 eV apart.", "In these bands the largest site moment is 0.72 μB, against r²SCAN's 0.39 μB. The masses are averaged over any magnetic domains, with the moments held in their order, which a real crystal may have lost at 300 K. Among opposed moments, carriers in the magnetic shell's own bands disturb the spins as they move, which these bands leave out. That can make them several times heavier, above all with spin ½.", "HSE06 can hold up moments and open a false gap in a compound of a 4d or 5d metal that is really a metal, as many ruthenates and molybdates are.", "The remaining notes are on the crystal's structure and ground state.", "The magnetic order is undecided, since the lowest states are too close to rank with confidence.", "Spin–orbit coupling takes the ground state's largest spin moment from 0.40 to 0.19 μB."], "on_the_method": {"known_error": "We have no test on magnets or on so narrow a gap, and in our tests on 15 crystals without moments and with gaps over 1 eV, HSE06's electron masses were typically 10% from the measured ones, while holes' are less sure."}}, "run_times": {"this_property": ["HSE06 single point with band energies, 335 runs (24 atoms, 54 k-points, spin-polarised): from 4.0 min to 18 min (both of those: bands at 8 k-points) on 16 vCPUs, summing to 30 h.", "PBEsol+U single point, 4 runs (24 atoms, 12 k-points, spin-polarised): 15 to 32 s each on 4 vCPUs, summing to 99 s.", "PBEsol+U search for the lowest filling of the orbitals (24 atoms, 12 k-points, spin-polarised, light settings): 3.4 min on 4 vCPUs (AMD EPYC 9R45).", "HSE06 single point with band energies (24 atoms, 54 k-points, bands at 11 k-points, spin-polarised): 11 min on 32 vCPUs (AMD EPYC).", "Together these used 493 vCPU-hours."]}}